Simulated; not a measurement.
{"formula": "Sr2AcPaN4", "space_group": "P2/m", "property": "electric field gradients and quadrupole couplings", "method": {"name": "r²SCAN", "program": "dft", "known_error": "In our tests on 74 crystals, 83 quadrupole couplings of various elements lay typically 10% from the measured ones, and within 25% four times in five, though small ones can be far off."}, "notes": ["The gradients are for atoms at rest. Vzz is the tensor's principal value of largest size. A coupling is the size of eQVzz/h, for the isotope's tabulated quadrupole moment Q (Stone, IAEA, INDC(NDS)-0833, 2021). A site's number counts its element's sites in the structure's order. The gradients are calculated with harder PAW data than usual, which can change the gradients at elements other than Pa by about a tenth.", "Spin–orbit coupling is left out, which can move the gradients at and beside Pa. In our tests it moved some heavy elements' by next to nothing, and Bi's in Bi₂Se₃ by over half.", "The remaining notes are on the crystal's structure and ground state.", "Few compounds of Pa have been made, so a missing competing phase is likelier than usual.", "With spin–orbit coupling a gap in r²SCAN is usually too narrow, so it needn't be nearer the real one than the gap without."], "caution": "Some of these results are doubtful; see the notes after them.", "structure": {"cell": {"a": 6.448, "b": 3.732, "c": 6.539, "beta": 110.38}, "sites": [["Sr", "1a", 0, 0, 0], ["Sr", "1f", 0, 0.5, 0.5], ["Ac", "1e", 0.5, 0.5, 0], ["Pa", "1g", 0.5, 0, 0.5], ["N", "2m", 0.2963, 0, 0.7156], ["N", "2n", 0.2852, 0.5, 0.2797]], "relaxed_in": "r²SCAN", "starting_structure": "a calculated one from the Alexandria database"}, "values": {"sites": {"Sr1": {"Vzz_1e21_V_per_m2": 8.0, "asymmetry": 0.73, "isotope": "87Sr", "quadrupole_coupling_size_MHz": 59.0, "highest_NQR_line_MHz": 9.4}, "Sr2": {"Vzz_1e21_V_per_m2": -7.83, "asymmetry": 0.78, "isotope": "87Sr", "quadrupole_coupling_size_MHz": 57.7, "highest_NQR_line_MHz": 9.13}, "Ac": {"Vzz_1e21_V_per_m2": -50.1, "asymmetry": 0.96}, "Pa": {"Vzz_1e21_V_per_m2": 34.6, "asymmetry": 0.33, "Vzz_axis": "at 84° to its shortest bond (to N)"}, "N1": {"Vzz_1e21_V_per_m2": 1.36, "asymmetry": 0.54, "isotope": "14N", "quadrupole_coupling_size_MHz": 0.673, "highest_NQR_line_MHz": 0.595}, "N2": {"Vzz_1e21_V_per_m2": -1.64, "asymmetry": 0.62, "isotope": "14N", "quadrupole_coupling_size_MHz": 0.809, "highest_NQR_line_MHz": 0.732}}}, "ground_state": {"method": "r²SCAN", "program": "dft", "energy_above_hull_meV_per_atom": 55, "magnetic_order": "none"}, "notes_on_the_results": {"notes": ["Where the asymmetry is near 1, Vzz's sign and axis say little.", "The remaining notes are on the crystal's structure and ground state.", "At its size, the gap in r²SCAN is typically 20 to 40% too narrow, by our tests, and can be under half the real one."]}, "run_times": {"this_property": ["r²SCAN single point with electric field gradients (8 atoms, 250 k-points, 800 eV cutoff): 1.8 min on 4 vCPUs (Intel Xeon)."]}}